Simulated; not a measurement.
{"formula": "BaRhGe", "space_group": "P2_1/c", "property": "orbital make-up of the electronic states", "method": {"name": "r²SCAN, with Löwdin's projections of the states", "program": "our DFT code", "known_error": "In our tests on 61 crystals, our DFT code and VASP agreed within 0.05 eV on a centre and 1 point on a share nine times in ten, but another choice of orbitals often changes a share by 10 to 60% of itself, and typically moves a centre by 0.1 eV, or by 0.3 for an early metal's d and 0.7 for a metal's p."}, "notes": ["Our DFT code projects the states on free atoms' orbitals, made orthogonal by Löwdin's method, and our own script averages over energy, so counts and shares are approximate.", "A shell's centre is the mean energy of the middle 80% of its filled states, over all its element's atoms, and its marks are the means around their 10% and 90% points. Its count includes its share of the bonds, so a formally empty shell has one too.", "Energies are from the Fermi level, and states are counted down to −12 eV, or −17 for Ba 5p, Ge 4s and Ge 4p. A shell may have gaps between its marks, so its centre is a mean and needn't be a level. Weight in a distant band can pull a mark far out, and the centre too.", "Densities of states are of both spins, and are converged to about 5%, except beside narrow peaks and in dips. Those at the Fermi level are averaged over about 0.1 eV, so beside a steep edge they take in its tail.", "The rest of the states lies in shells that aren't named, such as most elements' outer s, or in no orbital, as between the atoms. Most metals' empty p shells aren't projected on, so their neighbours' counts and shares take in part of that weight.", "The empty d shell of Ba is projected on for the shares, and not for the counts.", "The d shell of Ba is wide enough to take in part of the neighbours' states, so its weight at the Fermi level can be too high.", "These states are calculated without spin–orbit coupling, which would split Ba 5p."], "structure": {"cell": {"a": 6.841, "b": 7.081, "c": 8.023, "beta": 123.56}, "sites": [["Ba", "4e", 0.1922, 0.1209, 0.3891], ["Rh", "4e", 0.3896, 0.6115, 0.3223], ["Ge", "4e", 0.3469, 0.6504, 0.5994]], "relaxed_in": "r²SCAN", "starting_structure": "a guess, made by putting other elements into another crystal's structure, and relaxing or resizing it with learned potentials"}, "values": {"filled_shells": {"Ba 5p": {"electrons_per_atom": 6.0, "centre_eV": -13.81, "lower_mark_eV": -14.1, "upper_mark_eV": -13.5}, "Rh 4d": {"electrons_per_atom": 8.6, "centre_eV": -2.4, "lower_mark_eV": -4.0, "upper_mark_eV": -1.3}, "Ge 4s": {"electrons_per_atom": 1.6, "centre_eV": -8.66, "lower_mark_eV": -9.2, "upper_mark_eV": -5.5}, "Ge 4p": {"electrons_per_atom": 3.2, "centre_eV": -2.49, "lower_mark_eV": -4.2, "upper_mark_eV": -0.5}}, "states_at_the_fermi_level_per_eV_per_atom": 0.33, "mean_states_per_eV_per_atom_in_ranges_from_the_fermi_level": {"−1.5 to 0 eV": 0.53, "−0.3 to 0 eV": 0.37, "0 to 0.3 eV": 0.42, "0 to 1.5 eV": 0.49}, "shares_at_the_fermi_level_percent": {"Ge 4p": 35, "Rh 4d": 32, "Ba 5d": 22, "Ge 4s": 2, "the rest": 9}, "states_at_the_fermi_level_per_eV_per_atom_of_its_element": {"Ba 5d": 0.22, "Rh 4d": 0.32, "Ge 4s": 0.017, "Ge 4p": 0.35}}, "ground_state": {"method": "r²SCAN", "program": "our DFT code", "energy_above_hull_meV_per_atom": 20, "magnetic_order": "none"}, "notes_on_the_results": {"notes": ["Within 1.5 eV of the Fermi level the density of states, per eV and atom and averaged over about 0.1 eV, is highest (1.22) at the lower end of that range. Within 1.5 eV of the Fermi level it is lowest (0.27) at −1.20 eV.", "The remaining notes are on the crystal's structure and ground state.", "The crystal lies 20 meV per atom above another structure of this formula, one from OQMD in space group P4/nmm."]}, "run_times": {"this_property": ["Our DFT code, r²SCAN single point with density of states, 2 runs (12 atoms, 180 k-points, 10×10×10 k-mesh for the density of states): 42 to 79 s each on 16 vCPUs (AMD EPYC).", "Of these, the runs added for the analysis of the shells (methods run: r²SCAN) used 21 vCPU-minutes.", "Of these, the runs added for the analysis of the Fermi level (methods run: r²SCAN) used 11 vCPU-minutes.", "A calculation may also rest on runs that weren't added for it."]}}